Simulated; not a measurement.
{"formula": "C14H20Cl2N4O4", "space_group": "P-1", "property": "orbital make-up of the electronic states", "method": {"name": "r²SCAN+rVV10, with Löwdin's projections of the states", "program": "our DFT code", "known_error": "In our tests on 61 crystals, our DFT code and VASP agreed within 0.05 eV on a centre and 1 point on a share nine times in ten, but another choice of orbitals often changes a share by 10 to 60% of itself, and typically moves a centre by 0.1 eV, or by 0.3 for an early metal's d and 0.7 for a metal's p."}, "notes": ["Our DFT code projects the states on free atoms' orbitals, made orthogonal by Löwdin's method, and our own script averages over energy, so counts and shares are approximate.", "A shell's centre is the mean energy of the middle 80% of its filled states, over all its element's atoms, and its marks are the means around their 10% and 90% points. Its count includes its share of the bonds, so a formally empty shell has one too.", "What a shell has below the lowest energy that is counted, as in the 2s bands of N, O and F, is left out, so its count can be short.", "Energies are from the valence-band top, and states are counted down to −12 eV. A shell may have gaps between its marks, so its centre is a mean and needn't be a level. Weight in a distant band can pull a mark far out, and the centre too.", "The shares of the highest filled and the lowest empty state are means over any states that are degenerate with them. Those within 0.3 eV can differ, since a flatter band nearby can outweigh that state.", "The rest of the states lies in shells that aren't named, such as most elements' outer s, or in no orbital, as between the atoms.", "The remaining notes are on the crystal's structure and ground state.", "In a crystal of molecules, the gap in r²SCAN+rVV10 was typically 35 to 45% narrower than by G₀W₀ in our tests."], "structure": {"cell": {"a": 6.106, "b": 7.533, "c": 10.251, "alpha": 100.26, "beta": 89.11, "gamma": 115.36}, "sites": [["C", "2i", 0.0181, 0.4853, 0.3267], ["C", "2i", 0.0867, 0.3547, 0.9844], ["C", "2i", 0.1489, 0.6961, 0.0658], ["C", "2i", 0.2091, 0.3159, 0.6389], ["C", "2i", 0.2046, 0.8153, 0.4664], ["C", "2i", 0.2334, 0.548, 0.0482], ["C", "2i", 0.298, 0.8991, 0.1376], ["H", "2i", 0.1455, 0.623, 0.7356], ["H", "2i", 0.1523, 0.2406, 0.9746], ["H", "2i", 0.1591, 0.1798, 0.679], ["H", "2i", 0.1367, 0.8576, 0.5603], ["H", "2i", 0.2932, 0.3036, 0.5449], ["H", "2i", 0.2702, 0.2811, 0.2729], ["H", "2i", 0.284, 0.9454, 0.4184], ["H", "2i", 0.3391, 0.4425, 0.7092], ["H", "2i", 0.3415, 0.765, 0.4853], ["H", "2i", 0.4131, 0.5832, 0.0885], ["O", "2i", 0.1957, 0.4505, 0.3437], ["O", "2i", 0.3683, 0.2048, 0.244], ["N", "2i", 0.0057, 0.6542, 0.3818], ["N", "2i", 0.2062, 0.0209, 0.1794], ["Cl", "2i", 0.3913, 0.0306, 0.8344]], "relaxed_in": "r²SCAN+rVV10", "starting_structure": "a measured one from the Crystallography Open Database"}, "values": {"filled_shells": {"C 2p": {"electrons_per_atom": 2.7, "centre_eV": -5.23, "lower_mark_eV": -8.9, "upper_mark_eV": -1.8}, "H 1s": {"electrons_per_atom": 0.6, "centre_eV": -5.57, "lower_mark_eV": -9.1, "upper_mark_eV": -2.7}, "O 2p": {"electrons_per_atom": 4.6, "centre_eV": -3.95, "lower_mark_eV": -8.2, "upper_mark_eV": -0.8}, "N 2p": {"electrons_per_atom": 3.0, "centre_eV": -4.31, "lower_mark_eV": -8.0, "upper_mark_eV": -0.6}, "Cl 3p": {"electrons_per_atom": 5.1, "centre_eV": -3.31, "lower_mark_eV": -7.1, "upper_mark_eV": -1.7}}, "shares_within_0.3_eV_of_the_valence_band_top_percent": {"C 2p": 44, "O 2p": 28, "N 2p": 23, "Cl 3p": 4, "the rest": 1}, "shares_within_0.3_eV_of_the_conduction_band_bottom_percent": {"C 2p": 57, "N 2p": 29, "O 2p": 8, "Cl 3p": 2, "H 1s": 1, "the rest": 4}, "shares_of_the_highest_filled_state_percent": {"C 2p": 45, "O 2p": 26, "N 2p": 23, "Cl 3p": 3, "H 1s": 1, "the rest": 1}, "shares_of_the_lowest_empty_state_percent": {"C 2p": 56, "N 2p": 30, "O 2p": 8, "Cl 3p": 2, "H 1s": 1, "the rest": 4}}, "ground_state": {"method": "r²SCAN+rVV10", "program": "our DFT code", "energy_above_hull_meV_per_atom": 317, "magnetic_order": "none"}, "notes_on_the_results": {"notes": ["The remaining notes are on the crystal's structure and ground state.", "Its volume ends 8% smaller than in the measured structure from which it began. The calculation leaves out thermal and zero-point expansion."]}, "run_times": {"this_property": ["Our DFT code, r²SCAN+rVV10 single point with density of states (44 atoms, 60 k-points, 540-point k-mesh for the density of states): 1.7 min on 16 vCPUs (AMD EPYC)."]}}